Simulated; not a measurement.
{"formula": "V0.5Nb0.5B2", "space_group": "P6/mmm", "property": "random alloy", "of": {"alloy": "V1-xNbxB2", "x": 0.5}, "method": {"name": "r²SCAN on a special quasirandom cell of 60 atoms, at 0 K and without the entropy of mixing", "program": "The DFT code, and icet 4.0 for the arrangement", "known_error": "We have no test on such alloys, and in our tests on eight alloys of two metals, the mixing energy missed the measured or fitted one by 17 meV per atom on average, and by 48 in Cu–Au."}, "notes": ["Neither end member was found to have moments, and the cell was calculated without spin.", "The distances are means over each shared site's 12 nearest atoms.", "The formation energy is relative to bcc Nb, bcc V and α-rhombohedral B."], "values": {"mixing_energy_meV_per_atom": 30.4, "interaction_parameter_eV_per_shared_site": 0.365, "formation_energy_eV_per_atom": -0.734, "density_g_per_cm3": 6.05, "volume_Å3_per_atom": 8.55, "volume_above_vegards_law_percent": 1.0, "mean_nearest_neighbour_distances_Å": {"V–B": 2.35, "Nb–B": 2.4}}, "structure": {"cell": {"a": 3.05, "c": 3.185}, "sites": [[{"V": 0.5, "Nb": 0.5}, "1a", 0, 0, 0], ["B", "2d", "1/3", "2/3", 0.5]], "relaxed_in": "r²SCAN", "starting_structure": "one between the relaxed VB2 and NbB2, both begun in the structure of VB2, which is a measured one from the Crystallography Open Database"}, "ground_state": {"method": "r²SCAN", "program": "dft", "energy_above_hull_meV_per_atom": 34}, "notes_on_the_results": {"notes": ["Among measured and predicted phases the hull is of Nb5B12 (R-3m), V2B3 (Cmcm) and VB2 (P6/mmm), and lies 4 meV per atom below the end members in this structure, from which the mixing energy is taken.", "The mixing energy takes the end members on the cell's own k-points, and would be 30.2 meV per atom with them on their usual meshes. In our tests on small cells of metals, the k-points left errors of up to 4 meV per atom in the mixing energy.", "The structure is the supercell's average, in VB2's symmetry, and the atoms lie up to 0.10 Å from its sites. A learned potential took the relaxation's first steps, and DFT finished it.", "Another structure of this formula, one from the Materials Project in space group P6/mmm, lies 18 meV per atom below the crystal. That structure has a formation energy of −0.752 eV per atom and 8.5 Å³ per atom, and is listed with 6 atoms in its primitive cell. On its own mesh of k-points, that structure's gap is zero in r²SCAN."]}, "run_times": {"this_property": ["r²SCAN single point, 9 runs: from 3 s (3 atoms, 8×8×8 k-mesh, spin-polarised) to 17 s (3 atoms, 3,600 k-points) on 4 vCPUs, summing to 50 s.", "r²SCAN relaxation, 2 runs (3 atoms): 6 s (1,764 k-points, 6 steps) and 13 s (22×22×22 k-mesh, 5 steps) on 4 vCPUs (Intel Xeon).", "r²SCAN single point with band energies (3 atoms, 13×13×13 k-mesh, bands at 632 k-points): 5 s on 4 vCPUs (AMD EPYC).", "The learned potential PET-MAD, first guess at the structure, which DFT may not use (3 atoms): 20 s on 4 vCPUs (Intel Xeon).", "r²SCAN single point, 5 runs (3 atoms): from 4 s (11×11×11 k-mesh, light settings) to 28 s (3,600 k-points) on 4 vCPUs (AMD EPYC), summing to 47 s.", "r²SCAN single point (60 atoms, 180 k-points): 94 s on 16 vCPUs (AMD EPYC).", "r²SCAN relaxation, 2 runs (3 atoms): 6 s (1,584 k-points, 6 steps) and 12 s (8,820 k-points, 5 steps) on 4 vCPUs (AMD EPYC).", "r²SCAN relaxation (60 atoms, 100 k-points, 5 steps): 1.8 min on 16 vCPUs (AMD EPYC).", "r²SCAN single point with band energies (3 atoms, 2,028 k-points, bands at 540 k-points): 7 s on 4 vCPUs (AMD EPYC).", "The learned potential PET-MAD, relaxations of the shaken end members, with the choice of their supercell (60 atoms): 29 s on 4 vCPUs (Intel Xeon).", "icet and the learned potential PET-MAD, search for a special quasirandom structure, and its relaxation to start DFT from (60 atoms): 31 s on 4 vCPUs (AMD EPYC).", "Together these used 69 vCPU-minutes.", "Its runs, timed or not, include those on its pure end members."]}}